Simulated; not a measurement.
{"fragment": "RhH(CO)2", "formula": "RhC2HO2", "face": "RhAl(110)", "about": "Part of a network of reactions for the thermal atomic layer deposition of RhAl on itself. The slab was cut from the crystal at rev-vdW-DF2's lattice (a = 2.990 Å), and is 6.4 Å thick, with its lowest 50% of atoms held and Al and Rh outermost. In rev-vdW-DF2 it had the lowest surface energy of 8 endings of 5 low-index faces that aren't polar, each in its smallest cell, at chemical potentials midway between those of the film's equilibria with its two neighbouring solids. In rev-vdW-DF2's tests of this slab with Cl, CO and an adatom, a finer k-mesh than the energies' moved an energy of adsorption by up to 0.04 eV (2.3%), a wider cell (where the site was the same) by 0.009 eV (0.5%), and more held layers by 0.06 eV (3.7%), where the percentages are of those energies' mean size.", "method": "Plane-wave PAW DFT. rev-vdW-DF2 made the structures and vibrations, from starts that learned potentials proposed, and r²SCAN+rVV10, optB88-vdW and RPBE are single points on those structures. optB88-vdW is close kin to rev-vdW-DF2, so their agreement shows little, and RPBE has no dispersion, so it binds large fragments too weakly. A star marks what is adsorbed. Each fragment is alone in its cell on a clean face, where a film that grows is crowded and rough. Energies are electronic, with no zero-point energy unless they say so. The slab is Al32Rh32, with its lowest 32 atoms held, in a cell of 1.01 nm² by 25 Å, with a dipole correction. Its k-mesh is 2×2 shifted for structures and 3×3 for energies, which are extrapolated from a Gaussian smearing of 0.2 eV. Each energy had a search for lower electronic states. rev-vdW-DF2's also tested for a magnet, and the other methods have spin only where it found one. Free molecules and solids were relaxed in rev-vdW-DF2 too, in cells and meshes of their own, and each method has one cutoff for them and the slab. Atoms count as bonded within 1.22 times the sum of their covalent radii plus 0.1 Å, and hollows of different stacking aren't told apart. Wavenumbers are with the slab held still, so by the reduced mass the stretch of a bond to one of its atoms is too low, by up to about half where that atom is much the lighter.", "search": "The learned potential PET-MAD relaxed 112 starts, which were made by docking it at random sites. It then tried 96 changes to the lowest. Another learned potential relaxed 144 more starts. DFT relaxed 4 of the proposed structures.", "known_errors": ["Against 9 binding energies of H, O and small molecules on Ru, Rh and Ir, derived from measurements, the mean absolute error was 0.33 eV (29% of the mean size) in rev-vdW-DF2, 0.49 (43%) in r²SCAN+rVV10, 0.33 (29%) in optB88-vdW and 0.29 (25%) in RPBE. In rev-vdW-DF2, all of them were too strong. RPBE's error is mostly that of NH₃ and two alkanes, which it binds too weakly or not at all. In rev-vdW-DF2, 7 differences between them of over 0.2 eV (0.61 on average) were 25% off, and 100% had the right sign. So rev-vdW-DF2 missed our pass mark (0.2 eV and 25%, with differences under 50% off and 85% right in sign). Trends between faces are barely tested. No measured case had a halogen, a precursor or a large ligand, or was on Mo or a compound.", "In all 26 whole reactions that were checked against tabulated enthalpies (of metal halides, carbonyls and RuO₄), all four methods put the way from the gaseous precursor to the film too far uphill, by a mean 1.6 to 1.9 eV a molecule (47% to 57% of the mean size). Their spread doesn't show this error, and how it's shared among the steps is unknown.", "A random 75 early fragments were searched again, about three times as hard and from another seed. In rev-vdW-DF2 that found a state over 0.1 eV lower (3% of a mean formation energy) in 6 of them, by at most 0.8 eV. The larger ones among them had had about 50 to 65 starts on PET-MAD, where later ones have 112."], "first_starts_that_became_something_else_on_PET-MAD": {"Rh(CO)2* + H*": 8, "RhH(CO)* + CO*": 4}, "formation_energy_eV": {"reaction": "Rh(solid) + 2 CH4(g) + 2 H2O(g) → RhH(CO)2* + 5.5 H2(g)", "rev-vdW-DF2": 2.18, "r²SCAN+rVV10": 2.5, "optB88-vdW": 2.02, "RPBE": 2.76, "range": "0.74 eV, 31% of their mean size (0.48 eV without RPBE)", "signs": "agree"}, "in_rev-vdW-DF2": {"bonded": "Rh to 2 Al and 2 Rh; C to 1 Rh; H to 1 Rh", "bonds_to_the_slab_Å": {"Rh1–Al(s)": [2.39, 2.53], "Rh1–Rh(s)": [2.77, 2.96], "C2–Rh(s)": [2.15], "H6–Rh(s)": [1.76]}, "own_bonds_Å": {"Rh1–C2": 1.98, "C2–O3": 1.17, "Rh1–C4": 1.92, "C4–O5": 1.15, "Rh1–H6": 1.81}, "bader_charge_e": -0.97, "bader_charges_e": {"Rh1": -0.42, "C2": 0.83, "O3": -1.1, "C4": 0.98, "O5": -1.1, "H6": -0.16}, "work_function_eV": {"clean": 5.05, "with_it": 5.38}, "d_band_centre_of_the_bonded_atoms_when_clean_eV": -1.61, "largest_move_of_a_slab_atom_Å": 0.14, "wavenumbers_cm-1": "31 40 53 94 114 158 188 309 342 371 406 423 455 476 1123 1223 1837 2022", "poses_and_their_eV_above_it_on_the_structures_mesh": [["Rh to 2 Al and 2 Rh; C to 1 Rh; H to 1 Rh", 0.0], ["Rh to 2 Al and 2 Rh; C to 1 Rh (×2)", 0.35], ["Rh to 1 Al and 2 Rh; H to 1 Rh", 0.43]], "structure_Å": "Rh1 0.00 0.00 1.79; C2 -1.60 1.12 2.08; O3 -2.31 1.57 2.90; C4 -0.12 -1.13 3.34; O5 -0.21 -1.86 4.22; H6 1.62 -0.76 1.56; Al(s) 1.06 1.31 -0.09; Al(s) -0.77 -1.29 -0.06; Rh(s) -1.60 1.29 -0.06; Rh(s) 1.92 -1.18 -0.12"}, "run_times": ["a search for a fragment's poses with the learned potential PET-MAD (70 atoms): 429 s on 16 vCPUs (AMD EPYC).", "relaxations with a learned potential, and not DFT (70 atoms): 32 s on one shared H100.", "rev-vdW-DF2 relaxation of a slab, 5 runs (64 to 70 atoms): 21 to 396 s each on 16 vCPUs (AMD EPYC, Intel Xeon).", "rev-vdW-DF2 single point on a slab, with a search for lower electronic states, 3 runs (64 to 70 atoms): 12 to 276 s each on 16 vCPUs (AMD EPYC, Intel Xeon).", "r²SCAN+rVV10 single point on a slab, with a search for lower electronic states, 2 runs (64 to 70 atoms): 72 to 165 s each on 16 vCPUs (AMD EPYC).", "optB88-vdW single point on a slab, with a search for lower electronic states, 2 runs (64 to 70 atoms): 21 to 37 s each on 16 vCPUs (AMD EPYC).", "RPBE single point on a slab, with a search for lower electronic states, 2 runs (64 to 70 atoms): 18 to 27 s each on 16 vCPUs (AMD EPYC).", "rev-vdW-DF2 force constants of an adsorbate by finite differences in the DFT code (70 atoms): 390 s on 16 vCPUs (AMD EPYC)."]}